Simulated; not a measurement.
{"formula": "Mg3(PO4)2·8H2O", "space_group": "C2/c", "property": "refractive index and optical absorption", "method": {"name": "r²SCAN+rVV10 by independent particles, moved to HSE06's gap, without excitons, local fields, phonons or spin–orbit coupling", "program": "dft", "known_error": "In our tests on 54 crystals with direct gaps over 1.2 eV, it missed the refractive index measured below the gap by 3% on average, while Abbe numbers were about a quarter too high, and absorption near the edge was often only half the measured."}, "notes": ["Local fields would lower the index and the absorption most for light polarised perpendicular to its layers. In our tests on four layered semiconductors, that index less the one within the layers was 0.2 to 0.6 too high, so a large birefringence may be half the real one, and a small one many times too small or of the wrong sign.", "The onsets share the error of HSE06's gap. In our tests on 19 crystals other than halides to which it gave over 6 eV, HSE06 missed the measured gap, mostly an edge of absorption, by 0.65 eV on average, and was usually too narrow.", "The remaining notes are on the crystal's structure and ground state.", "The gap in r²SCAN+rVV10 is typically 20 to 30% too narrow, by our tests."], "values": {"refractive_index_at_long_wavelengths": 1.52, "electronic_permittivity": 2.32, "refractive_index_at_589_nm": 1.53, "refractive_index_at_589_nm_by_polarisation": {"at 42° from c": 1.51, "along b": 1.54, "at 30° from a": 1.55}, "birefringence_at_long_wavelengths": 0.036, "birefringence_at_589_nm": 0.037, "abbe_number": 90, "onset_of_direct_absorption_at_1_per_μm_eV": 7.82, "onset_above_band_gap_eV": 0.84, "onset_of_direct_absorption_at_10_per_μm_eV": 8.65, "direct_absorption_at_589_nm_per_μm": 0, "efficiency_of_an_ideal_solar_cell_0.5_μm_thick_by_direct_absorption_percent": 0.0}, "measured": ["Measured: refractive index 1.52 (bobierrite, at 589 nm)."], "structure": {"cell": {"a": 4.634, "b": 27.242, "c": 9.873, "beta": 102.24}, "sites": [["Mg", "4e", 0, 0.0765, 0.25], ["Mg", "4e", 0, 0.1851, 0.25], ["Mg", "4e", 0, 0.3712, 0.25], ["H", "8f", 0.0089, 0.0894, 0.623], ["H", "8f", 0.0127, 0.1693, 0.6248], ["H", "8f", 0.1332, 0.4621, 0.8768], ["H", "8f", 0.1434, 0.2734, 0.8784], ["H", "8f", 0.1911, 0.0105, 0.649], ["H", "8f", 0.2318, 0.308, 0.4374], ["H", "8f", 0.2423, 0.2676, 0.2116], ["H", "8f", 0.2384, 0.4247, 0.4529], ["P", "8f", 0.0725, 0.3682, 0.9356], ["O", "8f", 0.1141, 0.3212, 0.5944], ["O", "8f", 0.1172, 0.4153, 0.5951], ["O", "8f", 0.1806, 0.2398, 0.1498], ["O", "8f", 0.1837, 0.0253, 0.1452], ["O", "8f", 0.1801, 0.1313, 0.1461], ["O", "8f", 0.2104, 0.0754, 0.6409], ["O", "8f", 0.2107, 0.1847, 0.6515], ["O", "8f", 0.2185, 0.3691, 0.0932]], "relaxed_in": "r²SCAN+rVV10", "starting_structure": "a calculated one from the Materials Project"}, "ground_state": {"method": "r²SCAN+rVV10", "program": "dft", "energy_above_hull_meV_per_atom": 0, "magnetic_order": "none"}, "notes_on_the_results": {"notes": ["Every transition is moved up by 1.30 eV, which makes the least direct gap 6.98 eV, as in HSE06. That is also its band gap.", "The transition across r²SCAN+rVV10's least direct gap, at Γ, is forbidden or nearly so: its Kane energy 2|p|²/m is under 0.01 eV. The first transition at that point whose mean Kane energy is 1 eV or more lies 0.86 eV higher.", "Direct absorption that is under 1 per μm, but can still matter in a thick piece, begins at the least direct gap of 6.98 eV.", "Some polarisation reaches 1 per μm at 7.75 eV, and at 7.87 eV all of them do, a spread of 0.13 eV. The first polarisation lies at 33° from a and the last along b, 90° apart.", "Up to 14 eV, the mean ε₂, smoothed by 0.1 eV, has a peak of 2.6 at 11.8 eV."]}, "run_times": {"this_property": ["HSE06 single point with band energies (74 atoms, 10 k-points, bands at 5 k-points): 38 s on 16 vCPUs (AMD EPYC).", "r²SCAN+rVV10 single point with independent-particle optics (74 atoms, 36 k-points, 321 bands, k·p interpolation between the k-points): 78 s on 16 vCPUs (AMD EPYC).", "r²SCAN+rVV10 single point with independent-particle optics (74 atoms, 36 k-points, 1 k-point for the optics, 120 empty bands): 39 s on 16 vCPUs (AMD EPYC).", "Together these used 41 vCPU-minutes."]}}